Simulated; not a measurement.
{"series": "Interstitial Ni at the perfect screw dislocation (glide set) in diamond-cubic elements", "what_changes": "the host", "about": "These values are gathered from the members' own records, and the series may have further members that aren't given here. A pair of members is compared in the methods that have both. The methods disagree on it if two put it in opposite orders, each by more than any stated margin, and it's otherwise too close to tell if one is within that margin. Signs are counted likewise. A percentage is null where the mean size is within the margin. Agreement between methods doesn't show that they're right.", "quantities": [{"quantity": "the binding energy at the best place found, with the Fermi level at mid-gap unless a note says otherwise, in eV (positive for attraction)", "methods_and_checks": ["Plane-wave PAW DFT, on periodic arrays of dislocations 1 to 4 nm apart. r²SCAN relaxed the structures, and the other methods are single points. This kind of calculation missed its small check against measurements. In Si, r²SCAN binds neutral O 44% and neutral B 90% more strongly than measured, and neutral Au 53% more weakly, though measurements average over sites. A weaker check of sites, mostly against images of nitride alloys, passed with 9 of 10: in eight cases in GaN, AlN and diamond (four from one experiment) r²SCAN puts the solute on the observed side of the core, as its size alone would, and in GaN it picks the dislocation that gathers more Al, but not the one that gathers more Mg. Binding energies in other hosts, and the charge levels, are unchecked."], "members": [{"member": "Si", "r²SCAN": 0.72, "HSE06": 0.62, "dielectric-dependent r²SCAN hybrid": 0.7}, {"member": "Ge", "note": "Its Fermi level is 48% of the way up the gap. In r²SCAN the clean cell would itself take up charge at that Fermi level, so the neutral line isn't the true reference there. Its record lists other doubts.", "r²SCAN": 0.78, "HSE06": 0.66, "dielectric-dependent r²SCAN hybrid": 0.76}], "agreement": {"margin": 0.03, "all methods": {"on_each_member's_sign": {"agree": 2, "disagree": 0}, "on_each_pair's_order": {"agree": 1, "disagree": 0}}, "HSE06 against r²SCAN": {"on_each_member's_sign": {"agree": 2, "disagree": 0}, "on_each_pair's_order": {"agree": 1, "disagree": 0}, "mean_difference": -0.11, "mean_absolute_difference_as_percent_of_the_mean_size": 14.7, "mean_absolute_difference_in_changes_between_members_as_percent_of_their_mean_size": 33.3}, "dielectric-dependent r²SCAN hybrid against r²SCAN": {"on_each_member's_sign": {"agree": 2, "disagree": 0}, "on_each_pair's_order": {"agree": 1, "disagree": 0}, "mean_difference": -0.02, "mean_absolute_difference_as_percent_of_the_mean_size": 2.7, "mean_absolute_difference_in_changes_between_members_as_percent_of_their_mean_size": 0.0}}}]}